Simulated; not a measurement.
{"formula": "RuRh4Pd", "space_group": "P4/mmm", "property": "Mössbauer parameters", "of": {"nucleus": "99Ru"}, "method": {"name": "r²SCAN", "program": "dft", "known_error": "In our tests its isomer shifts missed 11 measured ones by 0.06 mm/s on average, of a range of 1.9."}, "notes": ["The parameters are for atoms at rest. Velocities are for the γ ray of 89.4 keV. The coupling is eQVzz, for the excited level's tabulated quadrupole moment Q of +231 mb (Stone, IAEA, INDC(NDS)-0833, 2021).", "The hyperfine field rests on the calculated magnetic order, leaves out its orbital and dipolar parts, which can be as large, and isn't given as a value. In our tests on two oxides, with parallel spins, it was 0.9 and 2.9 times the measured one.", "The isomer shift is against Ru metal, from the density at the nucleus by a straight line that is fitted to the measured shifts of 11 sites. Four of those are complex ions, which we calculated in salts of our own choice. We haven't compared this nucleus's calculated couplings with measured ones.", "The gradients are those of the magnetic state, whose order, uneven filling of the orbitals or slight distortion can give a site a gradient or an asymmetry that the structure's symmetry forbids."], "caution": "Some of these results are doubtful; see the notes after them.", "values": {"sites": {"Ru": {"isomer_shift_mm_per_s": -0.04, "quadrupole_coupling_mm_per_s": -0.09, "Vzz_1e21_V_per_m2": -1.17, "asymmetry": 0, "Vzz_axis": "along c", "contact_hyperfine_field_T": null}}}, "structure": {"cell": {"a": 2.688, "c": 11.522}, "sites": [["Ru", "1a", 0, 0, 0], ["Rh", "2g", 0, 0, 0.328], ["Rh", "2h", 0.5, 0.5, 0.1624], ["Pd", "1d", 0.5, 0.5, 0.5]], "relaxed_in": "r²SCAN", "starting_structure": "a calculated one from the Alexandria database"}, "ground_state": {"method": "r²SCAN", "program": "dft", "energy_above_hull_meV_per_atom": 53, "magnetic_order": "ferromagnetic", "kind_of_order_is_decided_in_this_method": false}, "notes_on_the_results": {"notes": ["At Ru, a coarser mesh of k-points changes the quadrupole coupling by 0.01 mm/s.", "At Ru the calculation gives a contact hyperfine field of −0.2 T, counted as positive along the crystal's net spin moment.", "By Löwdin's projections, Ru's d orbitals hold 7.16 electrons, and dxy + dx²−y² − (dxz + dyz)/2 − dz² is −0.01, with z along the axis of Vzz. These counts move charge from anions to cations, so they compare only between sites with like neighbours, and to about 0.03 electron. A positive imbalance makes Vzz more positive, but uneven p orbitals, which aren't counted, often outweigh it.", "The remaining notes are on the crystal's structure and ground state.", "The magnetic order is undecided, since the lowest states are too close to rank with confidence. DFT often gives a metal weak moments that the real one lacks, so this one's may not be real."]}, "run_times": {"this_property": ["r²SCAN single point with electric field gradients, 2 runs (6 atoms, spin-polarised): 21 s (2,312 k-points) and 68 s (4,500 k-points) on 16 vCPUs (AMD EPYC).", "r²SCAN single point (6 atoms, 1,296 k-points, spin-polarised): 78 s on 4 vCPUs (AMD EPYC).", "Together these used 29 vCPU-minutes."]}}